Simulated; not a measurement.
{"formula": "AlTaO4", "space_group": "I4_1md", "property": "point defect", "of": {"defect": "Al on Ta's site"}, "method": {"name": "r²SCAN supercell at one k-point, searched from several starting structures in PBEsol, relaxed in VASP, given its energies by single points in our DFT code, corrected for its size, and set against HSE06's band edges", "program": "VASP 6.6.1 for the supercells' structures, with our DFT code for their energies, our DFT code for the band edges and the permittivity, and pydefect 0.10.1 for the correction", "known_error": "This sort of defect wasn't checked systematically, but donors' levels deeper than 0.1 eV were 0.4 eV from measured ones on average, and anion vacancies' 0.6 eV, and localised holes were up to 0.8 eV too deep; formation energies were 0.5 eV off for Schottky and Frenkel pairs, nearly all in halides, and a like calculation of neutral oxygen vacancies was 0.8 eV off. All those tests but the oxygen vacancies' had VASP's energies for the supercells, and not our DFT code's. The cells weren't relaxed again in our DFT code, which would usually change the energies only slightly. A capture's relaxation and emission peak are more sensitive to that."}, "notes": ["Charges from 0 to −2 were calculated, in a supercell of 96 atoms whose images lie 10.9 Å apart. There, at one mean-value k-point, away from Γ, VASP relaxed ten defect structures with PBEsol, and then, with r²SCAN, the best at each charge that the defect held. A relaxation stops, often at its first step in the second functional, once it is predicted to gain under 4 meV more in the first or 8 meV in the second, and that gain is counted. One that runs out of steps may have up to 50 meV left. The size correction (after Kumagai and Oba) uses a static permittivity of 18 to 35 by axis.", "Only the nearest neighbours are listed, so longer bonds may be left out. In such a compound of Ta, HSE06's gap may be too wide as well as too narrow, and the levels' depths err with it. The edges' error also passes into the formation energies of charged states, and of those with a shallow or localised carrier.", "The remaining notes are on the crystal's structure and ground state.", "In a wide-gap oxide of Ti, V, Nb, Ta, Mo or W, the gap in r²SCAN is typically 0 to 15% below the measured edge of absorption, by our tests."], "caution": "Some of these results are doubtful; see the notes after them.", "values": {"host_band_gap_eV": 4.28, "stable_charges": [0, -1, -2], "further_charges_may_be_stable": true, "transition_levels": [{"charges": "0/-1", "above_valence_band_eV": null, "below_conduction_band_eV": null}, {"charges": "-1/-2", "above_valence_band_eV": 1.72, "below_conduction_band_eV": 2.56, "kind": "hole localised at the defect"}], "formation_energy_with_fermi_level_at_valence_band_top_eV": {"0": null, "-1": 3.45, "-2": 5.17}, "formation_energy_with_fermi_level_in_mid_gap_eV": 0.89, "growth_for_these_energies": {"favours_the_defect": "most", "chemical_potentials_from_elements_at_0_K_eV": {"Al": -6.62, "Ta": -8.07}, "in_equilibrium_with": ["the phases into which the crystal would decompose, in its place", "O₂ gas at 1000 K and 1 bar", "solid Al₂O₃ from the Materials Project", "solid Ta₂O₅ (structure by analogy)"]}, "opposite_growth": {"chemical_potentials_from_elements_at_0_K_eV": {"Al": -1.92, "Ta": -0.23}, "in_equilibrium_with": ["the phases into which the crystal would decompose, in its place", "solid Al₂O₃ from the Materials Project", "solid Ta₂O₅ (structure by analogy)", "solid Al₂Ta₆O₁₁ from our own calculations"], "adds_to_formation_energy_eV": 3.13}, "unpaired_electrons": {"-1": 1, "-2": 0}, "capture_of_a_carrier": {"charge_before": -1, "captures": "electron", "zero_phonon_line_eV": 2.56, "relaxation_energy_eV": 1.29, "mean_phonon_energy_meV": 66, "huang_rhys_factor": 19.6, "classical_barrier_to_nonradiative_capture_eV": 0.31, "emission_peak_if_radiative_eV": 1.27, "emission_width_at_300_K_eV": 0.74}}, "structure": {"cell": {"a": 6.468, "c": 5.914}, "sites": [["Al", "4a", 0, 0, 0], ["Ta", "4a", 0, 0, 0.4895], ["O", "8b", 0, 0.1941, 0.7623], ["O", "8b", 0, 0.1997, 0.2486]], "relaxed_in": "r²SCAN", "starting_structure": "a calculated one from the Alexandria database"}, "ground_state": {"method": "r²SCAN", "program": "our DFT code", "energy_above_hull_meV_per_atom": 42, "magnetic_order": "none"}, "notes_on_the_results": {"notes": ["Aligned by the mean electrostatic potential, HSE06's valence-band top lies 0.77 eV below r²SCAN's, and its conduction-band bottom 0.31 eV above r²SCAN's, whose gap is 3.19 eV with the supercell's settings. These values leave out spin–orbit coupling, which narrows the ground state's gap by 0.03 eV. Unless it is said below, a deep level stays put while those edges move, so its depth changes by that edge's shift.", "The formation energies and levels are from single points in our DFT code with r²SCAN, at the same k-point, on the structures that VASP relaxed: the perfect cell's and the defect's at charges of 0, −1 and −2, and also as the trapped hole distorts it. The elements' energies are our DFT code's too, as the chemical potentials are. The structures, the spins, the orbitals that decide which states count, the band masses and the relaxation that follows a capture are VASP's. So are r²SCAN's own gap and band edges above, and the energy by which the perfect crystal traps a carrier, which therefore compares only roughly with the energies here.", "The level (0/−1) isn't given: a further hole may well be held like the one before it, but this method can't show how deeply. At the level (−1/−2) the hole is localised on a single O (one with 3 Al neighbours). Its energy is taken from the orbital that it empties, in the distorted cell with that orbital filled, since r²SCAN would spread it out, and moves with the valence-band top from r²SCAN to HSE06. It isn't known whether the defect can turn positive.", "At a charge of −2, it has 6 O at 1.89 to 1.98 Å, where Ta had 6 O at 1.92 to 2.04 Å. At a charge of −1 the defect has the localised hole. 84% of its orbital is on one O. The O's 3 bonds to Al, of 1.86 to 1.89 Å, lengthen by between 0.12 and 0.18 Å.", "At a charge of 0 it or the atoms near it can rearrange, but the best such structure that was found misses being stable by 0.37 eV where it comes nearest: it has 6 O at 1.82 to 1.94 Å, where Ta had 6 O at 1.92 to 2.04 Å, and lies 0.3 Å off the site.", "These energies put the crystal 14 meV per atom above its competing phases of other formulas, which is within the functional's error, so it is taken as level with them, which narrows the chemical potentials' range or fixes them.", "At a charge of −1 the defect can capture an electron from the conduction-band bottom, which frees 2.56 eV. The atoms then move, by 2.1 amu^½ Å in mass-weighted distance, and give 1.29 eV to phonons, so the emission peaks at 1.27 eV. Of that relaxation, 0.36 eV is the correction for the cell's size, mostly for the ions' polarisation beyond it. The motion and its forces are only those within the cell. By the forces that set off that motion, the phonons' mean energy is 66 meV, and so the Huang–Rhys factor is 20. That makes the band 0.69 eV wide at half its height in the cold, and 0.74 eV at 300 K. The two states' parabolas cross 0.31 eV up, which is the classical barrier to capture without light. Any error in HSE06's gap passes into these energies. Stiff modes rule the phonons' mean energy, so the Huang–Rhys factor is a lower bound. The electron is taken from its band's edge, though by this method it first traps itself in this crystal, by 0.26 eV, which would lower the zero-phonon line by as much. In our tests in GaN, this method's emission peaks were 0.15 to 0.9 eV too low.", "These further numbers aren't settled. By r²SCAN's own states, at 0, −1 and −2, without the trapped one, (0/−1) lies 0.18 eV above the valence-band top.", "By this method a hole also traps itself in the perfect crystal, by 0.43 eV, so no more than the rest of its depth binds it to the defect.", "These numbers aren't settled, and are only for information. With the Fermi level at the valence-band top, the formation energy came out at 3.42 eV or less at a charge of 0. A bound isn't a run's energy, but that of the next charge with a weakly bound carrier added.", "O₂ is taken as no richer than at 1000 K and 1 bar, and all else is at 0 K. With the Fermi level less than 1.69 eV below the conduction-band bottom its energy is below zero, so it would form until it had pushed the Fermi level back.", "The remaining notes are on the crystal's structure and ground state.", "The crystal lies 42 meV per atom above another structure of this formula, a measured one (COD 9004254) in space group Pbcn."]}, "run_times": {"this_property": ["Our DFT code, r²SCAN single point (12 atoms, 72 k-points): 15 s on 4 vCPUs (Intel Xeon).", "Our DFT code, HSE06 single point (12 atoms, 45 k-points): 11 s on 16 vCPUs (AMD EPYC).", "Our DFT code, r²SCAN single point with band energies (12 atoms, 192 k-points, bands at 4 k-points): 7 s on 4 vCPUs (Intel Xeon).", "Our DFT code, r²SCAN DFPT Γ-point phonons, permittivity and Born charges with their ground state (12 atoms, 72 k-points, further k-points of its own for the field's response): 22 s on 16 vCPUs (AMD EPYC).", "pydefect, finite-size charge corrections, 16 runs: 2 to 5 s each on 4 vCPUs, summing to 44 s.", "Our DFT code, r²SCAN single point, 5 runs (96 atoms, 1 k-point): from 19 s to 2.4 min (spin-polarised, charged cell) on 4 vCPUs (Intel Xeon), summing to 6.0 min.", "Our DFT code, r²SCAN single point with band energies (12 atoms, 192 k-points, bands at 18 k-points): 25 s on 4 vCPUs (Intel Xeon).", "Its runs, timed or not, include those on the perfect crystal, and any on an element, but not those behind its hull of competing phases."]}}